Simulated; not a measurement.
{"formula": "Li2CaNpBr8", "space_group": "P-1", "property": "relaxed structure and formation energy", "method": {"name": "r²SCAN+U (U = 1 eV on Np)", "program": "dft", "known_error": "On 18 oxides and halides of Np and Pu in our tests, each left out of the fit of its elements' energies, it missed measured formation enthalpies by 0.04 eV per atom on average, but, partly against estimated enthalpies, it put some halides 0.05 to 0.27 too low."}, "notes": ["A learned potential took the relaxation's first steps, and DFT finished it. No distortion of lower symmetry was looked for, except any that an order of spins or orbitals brings, so the crystal may be unstable against one.", "The values with spin–orbit coupling rest on a further run, with no atom moved and the spins started along c. All the others leave it out.", "The hull is built from a list of measured and predicted phases of these elements, in the same method. Most of those were relaxed by a learned potential and then loosely by DFT, which in a few left the potential's cell as it was.", "The energies of the metals with a U, and of O₂, F₂ and Cl₂, each have a shift that is fitted to measured formation enthalpies.", "In our tests on halides, partly against estimated enthalpies, the method favoured trivalent Np too much, by up to 0.25 eV per atom, which bears on the energy above the hull.", "A label such as Br1 counts that element's sites, in the structure's order.", "The formation energy is relative to bcc Li, fcc Ca, Np's fitted energy and solid Br₂.", "Our list of phases has no other structure of this formula, so none was compared.", "The moments on neptunium are the spins alone, without the orbital moment, which opposes the spin and is usually as large or larger. The real moments on neptunium, and their order, may be quite different, or they may vanish.", "Neptunium has no stable isotope, so this crystal is radioactive.", "The formation energy isn't corrected for spin–orbit coupling.", "In our tests on NpO₂ and PuO₂, the gap in r²SCAN+U was 0.9 to 1.4 eV too narrow (against the measured gaps in McCleskey et al., J. Appl. Phys. 113, 013515, 2013).", "r²SCAN+U can choose the wrong magnetic order, or give one to a crystal that really has none."], "caution": "Some of these results are doubtful; see the notes after them.", "structure": {"cell": {"a": 6.917, "b": 7.023, "c": 8.564, "alpha": 73.19, "beta": 89.46, "gamma": 77.52}, "sites": [["Li", "2i", 0.4542, 0.3564, 0.1738], ["Ca", "1a", 0, 0, 0], ["Np", "1b", 0, 0, 0.5], ["Br", "2i", 0.108, 0.2478, 0.2014], ["Br", "2i", 0.1188, 0.2261, 0.6829], ["Br", "2i", 0.371, 0.7513, 0.5447], ["Br", "2i", 0.385, 0.7388, 0.0624]], "relaxed_in": "r²SCAN+U (U = 1 eV on Np)", "before_relaxation": {"source": "a calculated one from the Alexandria database", "space_group": "P-1", "cell": {"a": 7.019, "b": 7.237, "c": 8.649, "alpha": 73.38, "beta": 89.44, "gamma": 77.25}, "sites": [["Li", "2i", 0.4545, 0.3564, 0.1725], ["Ca", "1a", 0, 0, 0], ["Np", "1b", 0, 0, 0.5], ["Br", "2i", 0.1192, 0.2322, 0.2061], ["Br", "2i", 0.122, 0.2143, 0.6843], ["Br", "2i", 0.3613, 0.7462, 0.5506], ["Br", "2i", 0.3761, 0.7312, 0.0618]]}}, "values": {"formation_energy_eV_per_atom": -1.813, "energy_above_hull_meV_per_atom": 35, "band_gap_eV": 1.93, "gap_is_direct": true, "least_direct_gap_eV": 1.93, "density_g_per_cm3": 3.98, "volume_Å3_per_atom": 32.35, "magnetic_order": "ferromagnetic", "kind_of_order_is_decided_in_this_method": false, "net_moment_μB_per_formula_unit": 3.0, "band_gap_with_spin_orbit_eV": 1.89, "dimensions_of_bonding": 3, "is_polar": false, "nearest_neighbours_Å": {"Li–Br": 2.49, "Np–Br": 2.73, "Ca–Br": 2.84}, "neighbours": {"Li": "4 Br at 2.49 to 2.65 Å [LiBr₄ tetrahedron, angles 100 to 123°]", "Ca": "6 Br (2 at 2.84, 2 at 2.93 and 2 at 2.98 Å) [CaBr₆ octahedron, angles 81 to 99°]", "Np": "6 Br (2 at 2.73, 2 at 2.77 and 2 at 2.84 Å) [NpBr₆ octahedron, angles 87 to 93°]", "Br1": "1 Li at 2.65 Å, 1 Np at 2.84 Å and 1 Ca at 2.98 Å", "Br2": "1 Np at 2.77 Å and 1 Ca at 2.93 Å", "Br3": "1 Li at 2.54 Å and 1 Np at 2.73 Å", "Br4": "2 Li at 2.49 and 2.51 Å (80° apart) and 1 Ca at 2.84 Å"}, "shortest_distances_of_other_pairs_Å": {"Li–Li": 3.22}, "lowest_mixture_of_other_formulas": [{"formula": "Li2NpBr6", "space_group": "P-31c", "share_of_atoms": 0.75, "formation_energy_eV_per_atom": -1.693, "structure_is_by_analogy": true}, {"formula": "CaBr2", "space_group": "R-3m", "share_of_atoms": 0.25, "formation_energy_eV_per_atom": -2.313, "structure_is_from": "Alexandria"}], "energy_above_that_mixture_meV_per_atom": 35}, "notes_on_the_results": {"notes": ["Another state ties with parallel spins, which are shown by convention.", "The lowest orders that were compared lie within 1 meV per magnetic atom of each other, so in this method the crystal would order only below about 10 K, if at all, unless other pairs of spins couple more strongly.", "Through its 4 Br, Li shares an edge with 1 Li, and corners with 3 Ca and 2 Np. Through its 6 Br, Ca shares edges with 2 Np, and corners with 6 Li. Through its 6 Br, Np shares edges with 2 Ca, and corners with 4 Li.", "The CaBr₂ in the mixture lies 8 meV per atom below a measured form, which is in space group Pnnm (COD 4031227).", "The magnetic order is undecided, since the lowest states are too close to rank with confidence.", "Occupations of the f shells' natural orbitals, out of 1 for each spin, with U = 1 eV on Np: Np, majority 1.00 × 3, 0.20, 0.17, 0.13, 0.00 and minority 0.11, 0.10, 0.08, 0.03, 0.02 × 2, 0.00. These 5f orbitals are found without spin–orbit coupling, which would mix them, so the real states are combinations of them.", "The electrons with a U may settle in several states, and this is the lowest that a search found in this cell.", "The band gap is direct, at a point near k = (−0.19, 0.33, 0.33). Both edges of the gap belong to the majority spin. The conduction bands are as low at the zone-boundary point k = (0, 0.5, 0.5), to within 0.01 eV. Here k is in the reciprocal axes of the conventional cell."]}, "run_times": {"relaxation_and_ground_state": ["The learned potential PET-OMat, first guess at the structure, which DFT may not use (12 atoms): 10 s on 4 vCPUs (Intel Xeon).", "r²SCAN+U single point, 19 runs: from 19 s (12 atoms, 36 k-points, spin-polarised, light settings) to 2.6 min (24 atoms, 60 k-points, spin-polarised) on 16 vCPUs, summing to 14 min.", "r²SCAN+U single point, 2 runs (12 atoms, 18 k-points, spin-polarised, light settings): 39 to 49 s each on 4 vCPUs (Intel Xeon).", "r²SCAN+U search for the lowest filling of the orbitals, 2 runs (12 atoms, 8 k-points, spin-polarised, light settings): 33 s to 1.8 min each on 4 vCPUs (Intel Xeon).", "r²SCAN+U relaxation (12 atoms, 32 k-points, spin-polarised, 7 steps): 2.9 min on 16 vCPUs (Intel Xeon).", "r²SCAN+U single point, with its SCF unconverged (12 atoms, 32 k-points, light settings): 84 s on 4 vCPUs (Intel Xeon).", "r²SCAN+U single point with band energies, 4 runs (12 atoms, spin-polarised): from 12 s (18 k-points, bands at 17 k-points) to 2.3 min (120 k-points, bands at 80 k-points) on 16 vCPUs, summing to 4.3 min.", "r²SCAN+U+SOC single point with band energies (12 atoms, 18 k-points, bands at 17 k-points): 90 s on 16 vCPUs (Intel Xeon).", "Together these used 6.4 vCPU-hours."]}}